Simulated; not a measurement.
{"formula": "CoPd3", "space_group": "R-3m", "property": "electric field gradients and quadrupole couplings", "method": {"name": "r²SCAN", "program": "our DFT code", "known_error": "In our tests on 74 crystals, none a known magnet or with a U, 83 quadrupole couplings lay typically 10% from the measured ones, but small ones can be far off, and in four salts with nearly degenerate d orbitals Fe's Mössbauer splittings were mostly 1.6 to 3 times too large."}, "notes": ["The gradients are for atoms at rest. Vzz is the tensor's principal value of largest size. A coupling is the size of eQVzz/h, for the isotope's tabulated quadrupole moment Q (Stone, IAEA, INDC(NDS)-0833, 2021). A site's number counts its element's sites in the structure's order.", "The gradients are those of the magnetic state, whose order, uneven filling of the orbitals or slight distortion can give a site a gradient or an asymmetry that the structure's symmetry forbids. Where it makes a site's atoms differ, the largest is given. An NQR line leaves out the hyperfine field of that order, which would split it.", "The remaining notes are on the crystal's structure and ground state.", "r²SCAN puts the magnetic metals Cr, Fe and Co too low in energy beside many of their compounds, so one that has been made can seem unstable, most of all where that element is among its competing phases.", "r²SCAN can give a metal moments that are too large, or that the real one lacks, and can choose the wrong order."], "caution": "Some of these results are doubtful; see the notes after them.", "values": {"sites": {"Co": {"Vzz_1e21_V_per_m2": 0.68, "asymmetry": 0.0, "Vzz_axis": "along c", "isotope": "59Co", "quadrupole_coupling_size_MHz": 6.87, "highest_NQR_line_MHz": 1.47}, "Pd1": {"Vzz_1e21_V_per_m2": -2.32, "asymmetry": 0.0, "isotope": "105Pd", "quadrupole_coupling_size_MHz": 37.0, "highest_NQR_line_MHz": 11.1}, "Pd2": {"Vzz_1e21_V_per_m2": 4.62, "asymmetry": 0.0, "isotope": "105Pd", "quadrupole_coupling_size_MHz": 73.7, "highest_NQR_line_MHz": 22.1}}}, "structure": {"cell": {"a": 2.718, "c": 26.373}, "sites": [["Co", "3a", 0, 0, 0], ["Pd", "3b", 0, 0, 0.5], ["Pd", "6c", 0, 0, 0.2552]], "relaxed_in": "r²SCAN", "starting_structure": "a guess, made by putting other elements into another crystal's structure, and relaxing or resizing it with learned potentials"}, "ground_state": {"method": "r²SCAN", "program": "our DFT code", "energy_above_hull_meV_per_atom": 30, "magnetic_order": "ferromagnetic"}, "notes_on_the_results": {"notes": ["By Löwdin's projections, Co's d orbitals hold 7.60 electrons, and dxy + dx²−y² − (dxz + dyz)/2 − dz² is +0.14, with z along the axis of Vzz. These counts move charge from anions to cations, so they compare only between sites with like neighbours, and to about 0.03 electron. A positive imbalance makes Vzz more positive, but uneven p orbitals, which aren't counted, often outweigh it.", "The gradient at Pd1 and Pd2 is what is left of large parts that cancel. In our repeats of gradients over 0.3 × 10²¹ V/m² that passed our other checks, our DFT code's and VASP's sizes differed by over a quarter at 3 of 36 sites of Pd and 12 of 55 of Pt.", "At Pd1 and Pd2, a coarser mesh of k-points may change the gradient by up to a quarter, or by 0.04 × 10²¹ V/m² where it is small.", "The remaining notes are on the crystal's structure and ground state.", "Another structure of this formula, one from Alexandria in space group P4/mmm, lies 26 meV per atom below the crystal."]}, "run_times": {"this_property": ["Our DFT code, r²SCAN single point with electric field gradients, 2 runs (4 atoms, spin-polarised): 35 s (8,192 k-points) and 1.8 min (21,296 k-points) on 16 vCPUs (AMD EPYC).", "Our DFT code, r²SCAN single point (4 atoms, 5,400 k-points, spin-polarised): 44 s on 16 vCPUs (AMD EPYC).", "Together these used 50 vCPU-minutes."]}}